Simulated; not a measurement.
{"series": "on α-cristobalite SiO₂(101) with 4.9 single silanols per nm²: first SiH₃(NiPr₂) binds at O–H and loses NiPr₂ as HNiPr₂; and in this step the radical R takes a hydrogen from the grafted group's central atom", "what_changes": "the radical R", "about": "These values are gathered from the members' own records, and the series may have further members that aren't given here. A pair of members is compared in the methods that have both. The methods disagree on it if two put it in opposite orders, each by more than any stated margin, and it's otherwise too close to tell if one is within that margin. Signs are counted likewise. A percentage is null where the mean size is within the margin. Agreement between methods doesn't show that they're right.", "quantities": [{"quantity": "the barrier from the lowest earlier minimum on the surface to the saddle, in eV", "methods_and_checks": ["Plane-wave PAW DFT on slabs in VASP 6.6.1, with no zero-point terms. A learned potential proposed the structures, r²SCAN+rVV10 converged them, and any other method is a single point on those. This sort of step hasn't been checked against measurements. Where 17 of our saddles' energies from the gas were set against experiments, mostly for small molecules on silicon and metals, r²SCAN+rVV10 was off by 0.38 eV on average (70% of their mean size), and too low in 16. On the same structures the error was 0.30 eV (55%) in rev-vdW-DF2, 0.28 eV (51%) in RPBE. These checks, and any counts of repeated searches, are from calculations in our DFT code, another code. On our DFT code's structures for 81 cases, VASP's barriers and energies differed from that code's by a mean 0.016 eV in r²SCAN+rVV10 (1.4% of their mean size), by 0.009 eV or less in HSE06-D3(BJ) and RPBE (under 1%), and by 0.031 eV in rev-vdW-DF2 (3%). In the 38 quickest of 64 cases that were repeated whole, r²SCAN+rVV10's values differed by a median 0.013 eV (1%). But three of those searches ended with another path or site, and had values up to fourfold, or 1.5 eV, apart. RPBE has no dispersion term, so can put a state that dispersion binds, as it does a large adsorbed molecule, far too high. The methods' agreement is therefore also counted without it. A value “on a cluster” is a hybrid's on the slab, corrected to the named method on a cluster that is cut from it, and so isn't independent of that hybrid's."], "members": [{"member": "H", "note": "Its radical was aimed by rule, with no wider search.", "r²SCAN+rVV10": 0.0, "CCSD(T) on a cluster": 0.05, "HSE06-D3(BJ)": 0.03, "rev-vdW-DF2": 0.0, "RPBE": 0.02, "ωB97M-V on a cluster": 0.06}, {"member": "NH₂", "note": "Its own record lists a doubt. Its radical was aimed by rule, with no wider search. It takes a hydrogen bond from an OH at the path's start and at its top saddle.", "r²SCAN+rVV10": 0.22, "CCSD(T) on a cluster": 0.43, "HSE06-D3(BJ)": 0.22, "rev-vdW-DF2": 0.07, "RPBE": 0.12, "ωB97M-V on a cluster": 0.37}, {"member": "O", "note": "A path with no barrier was found."}, {"member": "OH", "note": "A path with no barrier was found."}], "agreement": {"margin": 0.03, "all methods but CCSD(T) on a cluster and RPBE and ωB97M-V on a cluster": {"on_each_member's_sign": {"agree": 1, "disagree": 0, "too_close_to_tell": 1}, "on_each_pair's_order": {"agree": 1, "disagree": 0}}, "all methods": {"on_each_member's_sign": {"agree": 1, "disagree": 0, "too_close_to_tell": 1}, "on_each_pair's_order": {"agree": 1, "disagree": 0}}, "HSE06-D3(BJ) against r²SCAN+rVV10": {"on_each_member's_sign": {"agree": 1, "disagree": 0, "too_close_to_tell": 1}, "on_each_pair's_order": {"agree": 1, "disagree": 0}, "mean_difference": 0.015, "mean_absolute_difference_as_percent_of_the_mean_size": 13.6, "mean_absolute_difference_in_changes_between_members_as_percent_of_their_mean_size": 13.6}, "rev-vdW-DF2 against r²SCAN+rVV10": {"on_each_member's_sign": {"agree": 1, "disagree": 0, "too_close_to_tell": 1}, "on_each_pair's_order": {"agree": 1, "disagree": 0}, "mean_difference": -0.075, "mean_absolute_difference_as_percent_of_the_mean_size": 68.2, "mean_absolute_difference_in_changes_between_members_as_percent_of_their_mean_size": 68.2}, "CCSD(T) on a cluster against r²SCAN+rVV10": {"on_each_member's_sign": {"agree": 1, "disagree": 0, "too_close_to_tell": 1}, "on_each_pair's_order": {"agree": 1, "disagree": 0}, "mean_difference": 0.13, "mean_absolute_difference_as_percent_of_the_mean_size": 118.2, "mean_absolute_difference_in_changes_between_members_as_percent_of_their_mean_size": 72.7}, "RPBE against r²SCAN+rVV10": {"on_each_member's_sign": {"agree": 1, "disagree": 0, "too_close_to_tell": 1}, "on_each_pair's_order": {"agree": 1, "disagree": 0}, "mean_difference": -0.04, "mean_absolute_difference_as_percent_of_the_mean_size": 54.5, "mean_absolute_difference_in_changes_between_members_as_percent_of_their_mean_size": 54.5}, "ωB97M-V on a cluster against r²SCAN+rVV10": {"on_each_member's_sign": {"agree": 1, "disagree": 0, "too_close_to_tell": 1}, "on_each_pair's_order": {"agree": 1, "disagree": 0}, "mean_difference": 0.105, "mean_absolute_difference_as_percent_of_the_mean_size": 95.5, "mean_absolute_difference_in_changes_between_members_as_percent_of_their_mean_size": 40.9}}}, {"quantity": "the largest rise on the whole way from the reactants to the products, any desorption included, in eV", "methods_and_checks": ["Plane-wave PAW DFT on slabs in VASP 6.6.1, with no zero-point terms. A learned potential proposed the structures, r²SCAN+rVV10 converged them, and any other method is a single point on those. This sort of step hasn't been checked against measurements. Where 17 of our saddles' energies from the gas were set against experiments, mostly for small molecules on silicon and metals, r²SCAN+rVV10 was off by 0.38 eV on average (70% of their mean size), and too low in 16. On the same structures the error was 0.30 eV (55%) in rev-vdW-DF2, 0.28 eV (51%) in RPBE. These checks, and any counts of repeated searches, are from calculations in our DFT code, another code. On our DFT code's structures for 81 cases, VASP's barriers and energies differed from that code's by a mean 0.016 eV in r²SCAN+rVV10 (1.4% of their mean size), by 0.009 eV or less in HSE06-D3(BJ) and RPBE (under 1%), and by 0.031 eV in rev-vdW-DF2 (3%). In the 38 quickest of 64 cases that were repeated whole, r²SCAN+rVV10's values differed by a median 0.013 eV (1%). But three of those searches ended with another path or site, and had values up to fourfold, or 1.5 eV, apart. RPBE has no dispersion term, so can put a state that dispersion binds, as it does a large adsorbed molecule, far too high. The methods' agreement is therefore also counted without it. A value “on a cluster” is a hybrid's on the slab, corrected to the named method on a cluster that is cut from it, and so isn't independent of that hybrid's."], "members": [{"member": "H", "note": "Its radical was aimed by rule, with no wider search.", "r²SCAN+rVV10": 0.08, "CCSD(T) on a cluster": 0.08, "HSE06-D3(BJ)": 0.09, "rev-vdW-DF2": 0.07, "RPBE": 0.08, "ωB97M-V on a cluster": 0.08}, {"member": "NH₂", "note": "Its own record lists a doubt. Its radical was aimed by rule, with no wider search. It takes a hydrogen bond from an OH at the path's start and at its top saddle.", "r²SCAN+rVV10": 0.58, "CCSD(T) on a cluster": 0.56, "HSE06-D3(BJ)": 0.58, "rev-vdW-DF2": 0.57, "RPBE": 0.24, "ωB97M-V on a cluster": 0.56}, {"member": "O", "note": "No saddle was found. Its radical was aimed by rule, with no wider search.", "r²SCAN+rVV10": 0.52, "HSE06-D3(BJ)": 0.41, "rev-vdW-DF2": 0.56, "RPBE": 0.25}, {"member": "OH", "note": "No saddle was found. Its radical was aimed by rule, with no wider search.", "r²SCAN+rVV10": 0.64, "CCSD(T) on a cluster": 0.58, "HSE06-D3(BJ)": 0.61, "rev-vdW-DF2": 0.59, "RPBE": 0.27, "ωB97M-V on a cluster": 0.59}], "agreement": {"margin": 0.03, "all methods but CCSD(T) on a cluster and RPBE and ωB97M-V on a cluster": {"on_each_member's_sign": {"agree": 4, "disagree": 0}, "on_each_pair's_order": {"agree": 3, "disagree": 0, "too_close_to_tell": 3}}, "all methods": {"on_each_member's_sign": {"agree": 4, "disagree": 0}, "on_each_pair's_order": {"agree": 3, "disagree": 0, "too_close_to_tell": 3}}, "HSE06-D3(BJ) against r²SCAN+rVV10": {"on_each_member's_sign": {"agree": 4, "disagree": 0}, "on_each_pair's_order": {"agree": 5, "disagree": 0, "too_close_to_tell": 1}, "mean_difference": -0.0325, "mean_absolute_difference_as_percent_of_the_mean_size": 8.2, "mean_absolute_difference_in_changes_between_members_as_percent_of_their_mean_size": 22.4}, "rev-vdW-DF2 against r²SCAN+rVV10": {"on_each_member's_sign": {"agree": 4, "disagree": 0}, "on_each_pair's_order": {"agree": 3, "disagree": 0, "too_close_to_tell": 3}, "mean_difference": -0.0075, "mean_absolute_difference_as_percent_of_the_mean_size": 6.0, "mean_absolute_difference_in_changes_between_members_as_percent_of_their_mean_size": 15.5}, "RPBE against r²SCAN+rVV10": {"on_each_member's_sign": {"agree": 4, "disagree": 0}, "on_each_pair's_order": {"agree": 3, "disagree": 0, "too_close_to_tell": 3}, "mean_difference": -0.245, "mean_absolute_difference_as_percent_of_the_mean_size": 53.8, "mean_absolute_difference_in_changes_between_members_as_percent_of_their_mean_size": 67.8}, "CCSD(T) on a cluster against r²SCAN+rVV10": {"on_each_member's_sign": {"agree": 3, "disagree": 0}, "on_each_pair's_order": {"agree": 2, "disagree": 0, "too_close_to_tell": 1}, "mean_difference": -0.0267, "mean_absolute_difference_as_percent_of_the_mean_size": 6.2, "mean_absolute_difference_in_changes_between_members_as_percent_of_their_mean_size": 10.7}, "ωB97M-V on a cluster against r²SCAN+rVV10": {"on_each_member's_sign": {"agree": 3, "disagree": 0}, "on_each_pair's_order": {"agree": 2, "disagree": 0, "too_close_to_tell": 1}, "mean_difference": -0.0233, "mean_absolute_difference_as_percent_of_the_mean_size": 5.4, "mean_absolute_difference_in_changes_between_members_as_percent_of_their_mean_size": 8.9}}}, {"quantity": "the saddle's energy from the gas, in eV", "methods_and_checks": ["Plane-wave PAW DFT on slabs in VASP 6.6.1, with no zero-point terms. A learned potential proposed the structures, r²SCAN+rVV10 converged them, and any other method is a single point on those. This sort of step hasn't been checked against measurements. Where 17 of our saddles' energies from the gas were set against experiments, mostly for small molecules on silicon and metals, r²SCAN+rVV10 was off by 0.38 eV on average (70% of their mean size), and too low in 16. On the same structures the error was 0.30 eV (55%) in rev-vdW-DF2, 0.28 eV (51%) in RPBE. These checks, and any counts of repeated searches, are from calculations in our DFT code, another code. On our DFT code's structures for 81 cases, VASP's barriers and energies differed from that code's by a mean 0.016 eV in r²SCAN+rVV10 (1.4% of their mean size), by 0.009 eV or less in HSE06-D3(BJ) and RPBE (under 1%), and by 0.031 eV in rev-vdW-DF2 (3%). In the 38 quickest of 64 cases that were repeated whole, r²SCAN+rVV10's values differed by a median 0.013 eV (1%). But three of those searches ended with another path or site, and had values up to fourfold, or 1.5 eV, apart. RPBE has no dispersion term, so can put a state that dispersion binds, as it does a large adsorbed molecule, far too high. The methods' agreement is therefore also counted without it. A value “on a cluster” is a hybrid's on the slab, corrected to the named method on a cluster that is cut from it, and so isn't independent of that hybrid's."], "members": [{"member": "H", "note": "Its radical was aimed by rule, with no wider search.", "r²SCAN+rVV10": -0.09, "CCSD(T) on a cluster": 0.02, "HSE06-D3(BJ)": -0.01, "rev-vdW-DF2": -0.09, "RPBE": 0.08, "ωB97M-V on a cluster": 0.05}, {"member": "NH₂", "note": "Its own record lists a doubt. Its radical was aimed by rule, with no wider search. It takes a hydrogen bond from an OH at the path's start and at its top saddle.", "r²SCAN+rVV10": -0.26, "CCSD(T) on a cluster": -0.03, "HSE06-D3(BJ)": -0.25, "rev-vdW-DF2": -0.39, "RPBE": -0.09, "ωB97M-V on a cluster": -0.09}, {"member": "O", "note": "A path with no barrier was found."}, {"member": "OH", "note": "A path with no barrier was found."}], "agreement": {"margin": 0.03, "all methods but CCSD(T) on a cluster and RPBE and ωB97M-V on a cluster": {"on_each_member's_sign": {"agree": 1, "disagree": 0, "too_close_to_tell": 1}, "on_each_pair's_order": {"agree": 1, "disagree": 0}}, "all methods": {"on_each_member's_sign": {"agree": 0, "disagree": 1, "too_close_to_tell": 1}, "on_each_pair's_order": {"agree": 1, "disagree": 0}}, "HSE06-D3(BJ) against r²SCAN+rVV10": {"on_each_member's_sign": {"agree": 1, "disagree": 0, "too_close_to_tell": 1}, "on_each_pair's_order": {"agree": 1, "disagree": 0}, "mean_difference": 0.045, "mean_absolute_difference_as_percent_of_the_mean_size": 25.7, "mean_absolute_difference_in_changes_between_members_as_percent_of_their_mean_size": 41.2}, "rev-vdW-DF2 against r²SCAN+rVV10": {"on_each_member's_sign": {"agree": 2, "disagree": 0}, "on_each_pair's_order": {"agree": 1, "disagree": 0}, "mean_difference": -0.065, "mean_absolute_difference_as_percent_of_the_mean_size": 37.1, "mean_absolute_difference_in_changes_between_members_as_percent_of_their_mean_size": 76.5}, "CCSD(T) on a cluster against r²SCAN+rVV10": {"on_each_member's_sign": {"agree": 0, "disagree": 0, "too_close_to_tell": 2}, "on_each_pair's_order": {"agree": 1, "disagree": 0}, "mean_difference": 0.17, "mean_absolute_difference_as_percent_of_the_mean_size": 97.1, "mean_absolute_difference_in_changes_between_members_as_percent_of_their_mean_size": 70.6}, "RPBE against r²SCAN+rVV10": {"on_each_member's_sign": {"agree": 1, "disagree": 1}, "on_each_pair's_order": {"agree": 1, "disagree": 0}, "mean_difference": 0.17, "mean_absolute_difference_as_percent_of_the_mean_size": 97.1, "mean_absolute_difference_in_changes_between_members_as_percent_of_their_mean_size": 0.0}, "ωB97M-V on a cluster against r²SCAN+rVV10": {"on_each_member's_sign": {"agree": 1, "disagree": 1}, "on_each_pair's_order": {"agree": 1, "disagree": 0}, "mean_difference": 0.155, "mean_absolute_difference_as_percent_of_the_mean_size": 88.6, "mean_absolute_difference_in_changes_between_members_as_percent_of_their_mean_size": 17.6}}}, {"quantity": "the adsorption energy, in eV", "methods_and_checks": ["Plane-wave PAW DFT on slabs in VASP 6.6.1, with no zero-point terms. A learned potential proposed the structures, r²SCAN+rVV10 converged them, and any other method is a single point on those. This sort of step hasn't been checked against measurements. Where 17 of our saddles' energies from the gas were set against experiments, mostly for small molecules on silicon and metals, r²SCAN+rVV10 was off by 0.38 eV on average (70% of their mean size), and too low in 16. On the same structures the error was 0.30 eV (55%) in rev-vdW-DF2, 0.28 eV (51%) in RPBE. These checks, and any counts of repeated searches, are from calculations in our DFT code, another code. On our DFT code's structures for 81 cases, VASP's barriers and energies differed from that code's by a mean 0.016 eV in r²SCAN+rVV10 (1.4% of their mean size), by 0.009 eV or less in HSE06-D3(BJ) and RPBE (under 1%), and by 0.031 eV in rev-vdW-DF2 (3%). In the 38 quickest of 64 cases that were repeated whole, r²SCAN+rVV10's values differed by a median 0.013 eV (1%). But three of those searches ended with another path or site, and had values up to fourfold, or 1.5 eV, apart. RPBE has no dispersion term, so can put a state that dispersion binds, as it does a large adsorbed molecule, far too high. The methods' agreement is therefore also counted without it. A value “on a cluster” is a hybrid's on the slab, corrected to the named method on a cluster that is cut from it, and so isn't independent of that hybrid's."], "members": [{"member": "H", "note": "Its radical was aimed by rule, with no wider search.", "r²SCAN+rVV10": -0.09, "CCSD(T) on a cluster": -0.03, "HSE06-D3(BJ)": -0.04, "rev-vdW-DF2": -0.09, "RPBE": 0.06, "ωB97M-V on a cluster": -0.01}, {"member": "NH₂", "note": "Its own record lists a doubt. Its radical was aimed by rule, with no wider search. It takes a hydrogen bond from an OH at the path's start and at its top saddle.", "r²SCAN+rVV10": -0.49, "CCSD(T) on a cluster": -0.46, "HSE06-D3(BJ)": -0.47, "rev-vdW-DF2": -0.46, "RPBE": -0.21, "ωB97M-V on a cluster": -0.47}], "agreement": {"margin": 0.03, "all methods but CCSD(T) on a cluster and RPBE and ωB97M-V on a cluster": {"on_each_member's_sign": {"agree": 2, "disagree": 0}, "on_each_pair's_order": {"agree": 1, "disagree": 0}}, "all methods": {"on_each_member's_sign": {"agree": 1, "disagree": 1}, "on_each_pair's_order": {"agree": 1, "disagree": 0}}, "HSE06-D3(BJ) against r²SCAN+rVV10": {"on_each_member's_sign": {"agree": 2, "disagree": 0}, "on_each_pair's_order": {"agree": 1, "disagree": 0}, "mean_difference": 0.035, "mean_absolute_difference_as_percent_of_the_mean_size": 12.1, "mean_absolute_difference_in_changes_between_members_as_percent_of_their_mean_size": 7.5}, "rev-vdW-DF2 against r²SCAN+rVV10": {"on_each_member's_sign": {"agree": 2, "disagree": 0}, "on_each_pair's_order": {"agree": 1, "disagree": 0}, "mean_difference": 0.015, "mean_absolute_difference_as_percent_of_the_mean_size": 5.2, "mean_absolute_difference_in_changes_between_members_as_percent_of_their_mean_size": 7.5}, "CCSD(T) on a cluster against r²SCAN+rVV10": {"on_each_member's_sign": {"agree": 1, "disagree": 0, "too_close_to_tell": 1}, "on_each_pair's_order": {"agree": 1, "disagree": 0}, "mean_difference": 0.045, "mean_absolute_difference_as_percent_of_the_mean_size": 15.5, "mean_absolute_difference_in_changes_between_members_as_percent_of_their_mean_size": 7.5}, "RPBE against r²SCAN+rVV10": {"on_each_member's_sign": {"agree": 1, "disagree": 1}, "on_each_pair's_order": {"agree": 1, "disagree": 0}, "mean_difference": 0.215, "mean_absolute_difference_as_percent_of_the_mean_size": 74.1, "mean_absolute_difference_in_changes_between_members_as_percent_of_their_mean_size": 32.5}, "ωB97M-V on a cluster against r²SCAN+rVV10": {"on_each_member's_sign": {"agree": 1, "disagree": 0, "too_close_to_tell": 1}, "on_each_pair's_order": {"agree": 1, "disagree": 0}, "mean_difference": 0.05, "mean_absolute_difference_as_percent_of_the_mean_size": 17.2, "mean_absolute_difference_in_changes_between_members_as_percent_of_their_mean_size": 15.0}}}, {"quantity": "the reaction energy, in eV", "methods_and_checks": ["Plane-wave PAW DFT on slabs in VASP 6.6.1, with no zero-point terms. A learned potential proposed the structures, r²SCAN+rVV10 converged them, and any other method is a single point on those. This sort of step hasn't been checked against measurements. Where 17 of our saddles' energies from the gas were set against experiments, mostly for small molecules on silicon and metals, r²SCAN+rVV10 was off by 0.38 eV on average (70% of their mean size), and too low in 16. On the same structures the error was 0.30 eV (55%) in rev-vdW-DF2, 0.28 eV (51%) in RPBE. These checks, and any counts of repeated searches, are from calculations in our DFT code, another code. On our DFT code's structures for 81 cases, VASP's barriers and energies differed from that code's by a mean 0.016 eV in r²SCAN+rVV10 (1.4% of their mean size), by 0.009 eV or less in HSE06-D3(BJ) and RPBE (under 1%), and by 0.031 eV in rev-vdW-DF2 (3%). In the 38 quickest of 64 cases that were repeated whole, r²SCAN+rVV10's values differed by a median 0.013 eV (1%). But three of those searches ended with another path or site, and had values up to fourfold, or 1.5 eV, apart. RPBE has no dispersion term, so can put a state that dispersion binds, as it does a large adsorbed molecule, far too high. The methods' agreement is therefore also counted without it. A value “on a cluster” is a hybrid's on the slab, corrected to the named method on a cluster that is cut from it, and so isn't independent of that hybrid's."], "members": [{"member": "H", "note": "Its radical was aimed by rule, with no wider search.", "r²SCAN+rVV10": -0.61, "CCSD(T) on a cluster": -0.49, "HSE06-D3(BJ)": -0.51, "rev-vdW-DF2": -0.73, "RPBE": -0.68, "ωB97M-V on a cluster": -0.45}, {"member": "NH₂", "note": "Its own record lists a doubt. Its radical was aimed by rule, with no wider search. It takes a hydrogen bond from an OH at the path's start and at its top saddle.", "r²SCAN+rVV10": -0.72, "CCSD(T) on a cluster": -0.68, "HSE06-D3(BJ)": -0.82, "rev-vdW-DF2": -0.87, "RPBE": -0.86, "ωB97M-V on a cluster": -0.71}, {"member": "O", "note": "Its radical was aimed by rule, with no wider search.", "r²SCAN+rVV10": -0.61, "HSE06-D3(BJ)": -0.54, "rev-vdW-DF2": -0.67, "RPBE": -0.72}, {"member": "OH", "note": "Its radical was aimed by rule, with no wider search.", "r²SCAN+rVV10": -1.19, "CCSD(T) on a cluster": -1.14, "HSE06-D3(BJ)": -1.24, "rev-vdW-DF2": -1.38, "RPBE": -1.34, "ωB97M-V on a cluster": -1.12}], "agreement": {"margin": 0.03, "all methods but CCSD(T) on a cluster and RPBE and ωB97M-V on a cluster": {"on_each_member's_sign": {"agree": 4, "disagree": 0}, "on_each_pair's_order": {"agree": 5, "disagree": 0, "too_close_to_tell": 1}}, "all methods": {"on_each_member's_sign": {"agree": 4, "disagree": 0}, "on_each_pair's_order": {"agree": 5, "disagree": 1}}, "HSE06-D3(BJ) against r²SCAN+rVV10": {"on_each_member's_sign": {"agree": 4, "disagree": 0}, "on_each_pair's_order": {"agree": 5, "disagree": 0, "too_close_to_tell": 1}, "mean_difference": 0.005, "mean_absolute_difference_as_percent_of_the_mean_size": 10.2, "mean_absolute_difference_in_changes_between_members_as_percent_of_their_mean_size": 38.9}, "rev-vdW-DF2 against r²SCAN+rVV10": {"on_each_member's_sign": {"agree": 4, "disagree": 0}, "on_each_pair's_order": {"agree": 5, "disagree": 0, "too_close_to_tell": 1}, "mean_difference": -0.13, "mean_absolute_difference_as_percent_of_the_mean_size": 16.6, "mean_absolute_difference_in_changes_between_members_as_percent_of_their_mean_size": 22.7}, "RPBE against r²SCAN+rVV10": {"on_each_member's_sign": {"agree": 4, "disagree": 0}, "on_each_pair's_order": {"agree": 5, "disagree": 0, "too_close_to_tell": 1}, "mean_difference": -0.118, "mean_absolute_difference_as_percent_of_the_mean_size": 15.0, "mean_absolute_difference_in_changes_between_members_as_percent_of_their_mean_size": 14.6}, "CCSD(T) on a cluster against r²SCAN+rVV10": {"on_each_member's_sign": {"agree": 3, "disagree": 0}, "on_each_pair's_order": {"agree": 3, "disagree": 0}, "mean_difference": 0.07, "mean_absolute_difference_as_percent_of_the_mean_size": 8.3, "mean_absolute_difference_in_changes_between_members_as_percent_of_their_mean_size": 13.8}, "ωB97M-V on a cluster against r²SCAN+rVV10": {"on_each_member's_sign": {"agree": 3, "disagree": 0}, "on_each_pair's_order": {"agree": 3, "disagree": 0}, "mean_difference": 0.08, "mean_absolute_difference_as_percent_of_the_mean_size": 9.5, "mean_absolute_difference_in_changes_between_members_as_percent_of_their_mean_size": 25.9}}}]}